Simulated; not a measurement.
{"material": "amorphous Be₀.₉Lu₀.₁O₀.₆₄N₀.₂₇ on GaN", "family": "amorphous insulators on GaN and silicon carbide", "design": {"channel": "GaN", "host": "Be", "guest": "Lu", "share": 0.1, "nitrogen": 0.3}, "what": "band alignment of amorphous Be₀.₉Lu₀.₁O₀.₆₄N₀.₂₇ on GaN(0001)", "method": "The line-up is the mean of 10 stacks in r²SCAN, and the insulator's edges are the median of 6 vibrating cells in dielectric-dependent PBE0. All were quenched with the learned potential PET-MAD. The channel's edges are HSE06's, with spin–orbit coupling. The code is our DFT code, but for the channel's lattice and spin–orbit shift and the permittivity, which are VASP's. The interfaces are abrupt, with no interlayer. A stack has a gap if r²SCAN gives it over 0.3 eV at its one k-point. The others are averaged in, and the barriers are unsound if they are the majority. The optical permittivity is from r²SCAN in VASP.", "check_against_measurements": {"summary": "Barriers for holes were compared with 18 photoemission values from three groups, mostly of simple oxides on GaN. A change of insulator within one group's values was 0.63 eV off, against 1.03 eV for predicting no change, but among the metal oxides alone it was hardly better than predicting no change. Barriers for electrons failed the same check (1.6 eV off, no better than no change), and oxynitrides, the interface's own dipole and the other properties are unchecked.", "properties": {"barrier for holes": {"bar": "missed, with an error in a change of 0.63 eV, where 0.5 was allowed and predicting no change gives 1.03", "least_change_taken_as_resolved": "0.65 eV"}}, "failed": {"barrier for electrons": "an error in a change of 1.63 eV, against a bar of 0.50 and 1.60 for predicting no change"}}, "known_limit": "Against 12 measured cases on GaN and SiC, ten of this method's conduction edges were within about 0.8 eV, as often high as low. MgO's was about 3 eV too low, and that of an oxide of Al and Ti 1.5 eV too high. So a change in the barrier for electrons between insulators was no better than predicting none.", "caveats": ["By our own rule, a cell is partly crystallised if its cations' strongest Bragg peak is over half a perfect crystal's. Glassy ones have 0.15 to 0.4 of it, and some lie between.", "The hybrid's gaps of these glasses can miss those of real films by about 2 eV either way. Silica's is 9.9 eV against a measured 8.9 (Afanas'ev and Stesmans, 2000), and MgO's barriers on GaN are 2.3 eV for holes and 0.1 for electrons, against a measured 1.2 and 2.8 (Supardan and colleagues, 2019)."], "percent_of_stacks_with_a_gap": 100.0, "channel_gap_ev": 3.154, "values": {"electron_barrier_ev": 2.128, "hole_barrier_ev": 0.454, "insulator_gap_ev": 5.736, "density_g_cm3": 3.754, "optical_permittivity": 3.345}, "standard_errors_of_sampling": {"electron_barrier_ev": 0.092, "hole_barrier_ev": 0.091, "insulator_gap_ev": 0.059, "density_g_cm3": 0.043, "optical_permittivity": 0.021}, "partly_crystallised_but_counted_with_the_rest": {"stacks": "0 of 10", "cells_of_the_glass": "0 of 6"}, "definitions": "The barrier for holes is the channel's valence edge less the insulator's, and that for electrons is the insulator's conduction edge less the channel's. By our own rule, the glass's valence edge passes over one filled level for every 20 anions, which in oxides usually puts it 0.2 to 0.7 eV under the highest, and with nitrogen can put it further. Its conduction edge passes over up to as many empty levels that are spread over fewer than ten atoms.", "run_times": ["r²SCAN and HSE06 on the channel's crystal in our DFT code (4 atoms): 11 s on 16 vCPUs (Intel Xeon).", "melt, quench and vibrations of the glass with PET-MAD, 6 runs (153 atoms): 3,536 to 4,282 s each on 4 vCPUs (AMD EPYC).", "r²SCAN relaxation of the glass in our DFT code, 6 runs (153 atoms): 124 to 313 s each on 16 vCPUs (AMD EPYC, Intel Xeon).", "levels of the glass in our DFT code, once with HSE06 and twice with dielectric-dependent PBE0, 6 runs (153 atoms): 223 to 587 s each on 16 vCPUs (AMD EPYC).", "melt and quench of the insulator on the channel with PET-MAD, 10 runs (329 atoms): 925 to 2,318 s each on 16 vCPUs (AMD EPYC, Intel Xeon).", "r²SCAN relaxation of the stack in our DFT code, 10 runs (419 atoms): 372 to 817 s each on 16 vCPUs (AMD EPYC)."]}